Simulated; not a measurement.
{"series": "Cl₂ through openings in monolayer h-BN", "what_changes": "the opening", "about": "These values are gathered from the members' own records, and the series may have further members that aren't given here. A pair of members is compared in the methods that have both. The methods disagree on it if two put it in opposite orders, each by more than any stated margin, and it's otherwise too close to tell if one is within that margin. Signs are counted likewise. A percentage is null where the mean size is within the margin. Agreement between methods doesn't show that they're right.", "quantities": [{"quantity": "the highest saddle on the lowest way through that was found, over the free gas and the empty sheet (negative where it's no barrier to a molecule that comes from the gas), in eV", "methods_and_checks": ["Plane-wave PAW DFT in VASP 6.6.1, on a neutral, free-standing sheet. r²SCAN+rVV10 (in TaS₂ and NbS₂, rev-vdW-DF2) relaxed the minima and paths, which the learned potential PET-MAD-S 1.6 proposed, and the other functionals are single points at its structures. Energies are static, with no zero-point terms. This kind missed four of its five marks against measurements, in r²SCAN+rVV10, one of them only for want of two rates. The barriers out of bilayer silica's cage for Ar, Kr and Xe are 1% under, 11% over and 22% over those that we infer from release temperatures on Ru (Zhong et al., Adv. Funct. Mater. 29, 1806583), so their rise from Ar to Xe is 57% too steep. Ten wells on graphene are 19% deeper in all than values scaled from graphite's, and neon's twice as deep. Three wells' heights are within 4%. Of twelve measured limits on rates through perfect sheets, ten are met, and for two we have no rate. We found no measured barrier for a known vacancy, boundary or hole, so those are unchecked. The search can miss a lower path or minimum. Eight random cases were searched again, harder and from another seed: seven gave the same within 2 meV, and one a top 16% higher. In cells 1.8 times as large, three cases on graphene and h-BN had tops and wells within 7%. The other functionals are at the main one's lattice constant, so part of their spread is strain. In graphene and h-BN, RPBE gains about 0.8 eV for each Å by which the sheet's bonds lengthen in all, which can be most of a low barrier, and rev-vdW-DF2 a third of that. On the chalcogenides that turns the relaxations' noise into up to 0.01 eV, or all of helium's well. "], "members": [{"member": "a four-atom hole (one N and its three neighbours) whose 6 rim atoms are replaced by O", "r²SCAN+rVV10": 1.57, "HSE06+D3(BJ)": 1.67, "rev-vdW-DF2": 1.6, "RPBE+D3(0)": 1.9}, {"member": "a six-atom hole (one ring) whose 6 rim atoms each carry one H", "note": "There is no barrier to give, as the learned potential found no way on which the gas came through whole and left the sheet's atoms in their places. DFT didn't test that. The search met a minimum in which the gas has broken, 2.66 eV under the free gas in r²SCAN+rVV10, which includes any change in the sheet's own form. In it, HCl has no bond to the sheet. The barrier to that wasn't calculated. At the bonded minimum the guest has pulled one of the sheet's atoms from its place."}, {"member": "a triangular nine-atom hole (six B and three N) whose 9 rim atoms each carry one H", "note": "There is no barrier to give, as the learned potential found no way on which the gas came through whole and left the sheet's atoms in their places. DFT didn't test that. The potential also proposed a reaction, whose relaxation in DFT didn't converge, though it had reached -0.4 eV from the free gas in r²SCAN+rVV10 on the quicker settings."}, {"member": "a ten-atom hole (two fused rings) whose 8 rim atoms each carry one H", "note": "The search met a minimum in which the gas has broken, 2.71 eV under the free gas in r²SCAN+rVV10, which includes any change in the sheet's own form. In it, HCl has no bond to the sheet. The barrier to that wasn't calculated. At the bonded minimum the guest has pulled one of the sheet's atoms from its place. At the top the sheet's bonds are 0.46 Å longer in all than when it is empty. By a fit across our cases, that alone lowers RPBE+D3(0)'s value by about 0.4 eV, as the sheet isn't at its own lattice constant, so the spread here isn't that of the fully relaxed methods.", "r²SCAN+rVV10": 0.148, "HSE06+D3(BJ)": 0.247, "rev-vdW-DF2": 0.069, "RPBE+D3(0)": -0.071}, {"member": "a 13-atom hole (the three rings about one B) whose 9 rim atoms each carry one H", "note": "There is no barrier to give, as the learned potential found no way on which the gas came through whole and left the sheet's atoms in their places. DFT didn't test that."}, {"member": "a 16-atom hole (four rings, fused as in pyrene) whose 10 rim atoms each carry one H", "note": "In r²SCAN+rVV10 the path's images show no hump of over 0.02 eV, so no saddle was climbed. The search met a minimum in which the gas has broken, 2.59 eV under the free gas in r²SCAN+rVV10, which includes any change in the sheet's own form. In it, HCl has no bond to the sheet. The barrier to that wasn't calculated. At the bonded minimum the guest has pulled one of the sheet's atoms from its place."}, {"member": "a triangular 16-atom hole (ten B and six N) whose 12 rim atoms are replaced by O", "note": "In r²SCAN+rVV10 the path's images show no hump of over 0.02 eV, so no saddle was climbed."}], "agreement": {"margin": 0.05, "all methods": {"on_each_member's_sign": {"agree": 1, "disagree": 1}, "on_each_pair's_order": {"agree": 1, "disagree": 0}}, "HSE06+D3(BJ) against r²SCAN+rVV10": {"on_each_member's_sign": {"agree": 2, "disagree": 0}, "on_each_pair's_order": {"agree": 1, "disagree": 0}, "mean_difference": 0.0995, "mean_absolute_difference_as_percent_of_the_mean_size": 11.6, "mean_absolute_difference_in_changes_between_members_as_percent_of_their_mean_size": 0.1}, "rev-vdW-DF2 against r²SCAN+rVV10": {"on_each_member's_sign": {"agree": 2, "disagree": 0}, "on_each_pair's_order": {"agree": 1, "disagree": 0}, "mean_difference": -0.0245, "mean_absolute_difference_as_percent_of_the_mean_size": 6.3, "mean_absolute_difference_in_changes_between_members_as_percent_of_their_mean_size": 7.7}, "RPBE+D3(0) against r²SCAN+rVV10": {"on_each_member's_sign": {"agree": 1, "disagree": 1}, "on_each_pair's_order": {"agree": 1, "disagree": 0}, "mean_difference": 0.0555, "mean_absolute_difference_as_percent_of_the_mean_size": 32.0, "mean_absolute_difference_in_changes_between_members_as_percent_of_their_mean_size": 38.6}}}, {"quantity": "the lowest unbonded minimum that was found at the opening before any hump of the way through, from above, over the free gas and the empty sheet (negative where it binds), in eV", "methods_and_checks": ["Plane-wave PAW DFT in VASP 6.6.1, on a neutral, free-standing sheet. r²SCAN+rVV10 (in TaS₂ and NbS₂, rev-vdW-DF2) relaxed the minima and paths, which the learned potential PET-MAD-S 1.6 proposed, and the other functionals are single points at its structures. Energies are static, with no zero-point terms. This kind missed four of its five marks against measurements, in r²SCAN+rVV10, one of them only for want of two rates. The barriers out of bilayer silica's cage for Ar, Kr and Xe are 1% under, 11% over and 22% over those that we infer from release temperatures on Ru (Zhong et al., Adv. Funct. Mater. 29, 1806583), so their rise from Ar to Xe is 57% too steep. Ten wells on graphene are 19% deeper in all than values scaled from graphite's, and neon's twice as deep. Three wells' heights are within 4%. Of twelve measured limits on rates through perfect sheets, ten are met, and for two we have no rate. We found no measured barrier for a known vacancy, boundary or hole, so those are unchecked. The search can miss a lower path or minimum. Eight random cases were searched again, harder and from another seed: seven gave the same within 2 meV, and one a top 16% higher. In cells 1.8 times as large, three cases on graphene and h-BN had tops and wells within 7%. The other functionals are at the main one's lattice constant, so part of their spread is strain. In graphene and h-BN, RPBE gains about 0.8 eV for each Å by which the sheet's bonds lengthen in all, which can be most of a low barrier, and rev-vdW-DF2 a third of that. On the chalcogenides that turns the relaxations' noise into up to 0.01 eV, or all of helium's well. "], "members": [{"member": "a four-atom hole (one N and its three neighbours) whose 6 rim atoms are replaced by O", "r²SCAN+rVV10": -0.299, "HSE06+D3(BJ)": -0.249, "rev-vdW-DF2": -0.265, "RPBE+D3(0)": -0.203}, {"member": "a six-atom hole (one ring) whose 6 rim atoms each carry one H", "r²SCAN+rVV10": -0.31, "HSE06+D3(BJ)": -0.22, "rev-vdW-DF2": -0.31, "RPBE+D3(0)": -0.27}, {"member": "a triangular nine-atom hole (six B and three N) whose 9 rim atoms each carry one H", "r²SCAN+rVV10": -0.38, "HSE06+D3(BJ)": -0.28, "rev-vdW-DF2": -0.39, "RPBE+D3(0)": -0.36}, {"member": "a ten-atom hole (two fused rings) whose 8 rim atoms each carry one H", "r²SCAN+rVV10": -0.293, "HSE06+D3(BJ)": -0.207, "rev-vdW-DF2": -0.303, "RPBE+D3(0)": -0.274}, {"member": "a 13-atom hole (the three rings about one B) whose 9 rim atoms each carry one H", "r²SCAN+rVV10": -0.34, "HSE06+D3(BJ)": -0.33, "rev-vdW-DF2": -0.29, "RPBE+D3(0)": -0.31}, {"member": "a 16-atom hole (four rings, fused as in pyrene) whose 10 rim atoms each carry one H", "r²SCAN+rVV10": -0.284, "HSE06+D3(BJ)": -0.272, "rev-vdW-DF2": -0.259, "RPBE+D3(0)": -0.292}, {"member": "a triangular 16-atom hole (ten B and six N) whose 12 rim atoms are replaced by O", "r²SCAN+rVV10": -0.257, "HSE06+D3(BJ)": -0.227, "rev-vdW-DF2": -0.237, "RPBE+D3(0)": -0.201}], "agreement": {"margin": 0.02, "all methods": {"on_each_member's_sign": {"agree": 7, "disagree": 0}, "on_each_pair's_order": {"agree": 7, "disagree": 5, "too_close_to_tell": 9}}, "HSE06+D3(BJ) against r²SCAN+rVV10": {"on_each_member's_sign": {"agree": 7, "disagree": 0}, "on_each_pair's_order": {"agree": 11, "disagree": 2, "too_close_to_tell": 8}, "mean_difference": 0.054, "mean_absolute_difference_as_percent_of_the_mean_size": 17.5, "mean_absolute_difference_in_changes_between_members_as_percent_of_their_mean_size": 96.8}, "rev-vdW-DF2 against r²SCAN+rVV10": {"on_each_member's_sign": {"agree": 7, "disagree": 0}, "on_each_pair's_order": {"agree": 14, "disagree": 0, "too_close_to_tell": 7}, "mean_difference": 0.0156, "mean_absolute_difference_as_percent_of_the_mean_size": 6.9, "mean_absolute_difference_in_changes_between_members_as_percent_of_their_mean_size": 58.8}, "RPBE+D3(0) against r²SCAN+rVV10": {"on_each_member's_sign": {"agree": 7, "disagree": 0}, "on_each_pair's_order": {"agree": 13, "disagree": 1, "too_close_to_tell": 7}, "mean_difference": 0.0361, "mean_absolute_difference_as_percent_of_the_mean_size": 12.4, "mean_absolute_difference_in_changes_between_members_as_percent_of_their_mean_size": 81.5}}}]}